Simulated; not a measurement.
{"formula": "SrTe3S6", "space_group": "Cmc2_1", "property": "relaxed structure and formation energy", "method": {"name": "r²SCAN+rVV10", "program": "dft"}, "notes": ["A learned potential took the relaxation's first steps, and DFT finished it. No distortion of lower symmetry was looked for, except any that an order of spins or orbitals brings, so the crystal may be unstable against one.", "The values with spin–orbit coupling rest on a further run, with no atom moved. All the others leave it out.", "The hull is built from a list of measured and predicted phases of these elements, in the same method. Most of those were relaxed by a learned potential and then loosely by DFT, which in a few left the potential's cell as it was.", "A label such as Te1 counts that element's sites, in the structure's order.", "The formation energy is relative to fcc Sr (ferromagnetic in r²SCAN+rVV10, unlike the real metal; the moments lower that metal by about 8 meV per Sr atom), trigonal Te and orthorhombic S₈.", "Our list of phases has no other structure of this formula, so none was compared.", "Without spin–orbit coupling, a narrow gap in r²SCAN+rVV10 of a compound of Sb, Te, Hg or Tl can be too wide as well as too narrow."], "structure": {"cell": {"a": 10.188, "b": 14.487, "c": 7.084}, "sites": [["Sr", "4a", 0, 0.2288, 0], ["Te", "4a", 0, 0.0536, 0.398], ["Te", "8b", 0.1713, 0.4249, 0.6768], ["S", "4a", 0, 0.3159, 0.5465], ["S", "4a", 0, 0.4327, 0.9666], ["S", "8b", 0.1728, 0.0688, 0.8665], ["S", "8b", 0.2078, 0.1954, 0.3229]], "relaxed_in": "r²SCAN+rVV10", "before_relaxation": {"source": "a calculated one from the Alexandria database", "space_group": "Cmc2_1", "cell": {"a": 10.168, "b": 14.623, "c": 7.383}, "sites": [["Sr", "4a", 0, 0.229, 0], ["Te", "4a", 0, 0.0583, 0.4073], ["Te", "8b", 0.1721, 0.4285, 0.6912], ["S", "4a", 0, 0.3157, 0.5772], ["S", "4a", 0, 0.4338, 0.9784], ["S", "8b", 0.177, 0.0663, 0.8925], ["S", "8b", 0.1991, 0.1931, 0.3255]]}}, "values": {"formation_energy_eV_per_atom": -0.439, "energy_above_hull_meV_per_atom": 79, "cohesive_energy_eV_per_atom": 3.23, "band_gap_eV": 0.73, "gap_is_direct": false, "least_direct_gap_eV": 0.86, "density_g_per_cm3": 4.21, "volume_Å3_per_atom": 26.14, "magnetic_order": "none", "formation_energy_with_spin_orbit_eV_per_atom": -0.432, "band_gap_with_spin_orbit_eV": 0.63, "least_direct_gap_with_spin_orbit_eV": 0.78, "dimensions_of_bonding": 3, "is_polar": true, "nearest_neighbours_Å": {"Te–S": 2.37, "Sr–S": 2.96}, "neighbours": {"Sr": "8 S at 2.96 to 3.45 Å [1 more S at 4.07 Å]", "Te1": "4 S (2 at 2.51 and 2 at 3.00 Å, the nearest two 89° apart)", "Te2": "6 S at 2.37 to 3.08 Å [TeS₆ octahedron, uneven bonds, angles 81 to 97°]", "S1": "2 Te at 2.53 Å (87° apart) and 1 Sr at 3.45 Å", "S2": "4 Te (2 at 2.70 and 2 at 3.08 Å) and 1 Sr at 2.96 Å", "S3": "3 Te (1 at 2.51, 1 at 2.71 and 1 at 2.95 Å) and 1 Sr at 3.06 Å", "S4": "2 Te at 2.37 and 3.00 Å and 2 Sr at 3.15 and 3.41 Å"}, "shortest_distances_of_other_pairs_Å": {"Sr–Te": 3.79}, "lowest_mixture_of_other_formulas": [{"formula": "SrTeS3", "space_group": "P2_12_12_1", "share_of_atoms": 0.5, "formation_energy_eV_per_atom": -1.035, "structure_is_by_analogy": true}, {"formula": "S", "share_of_atoms": 0.3}, {"formula": "Te", "share_of_atoms": 0.2}], "energy_above_that_mixture_meV_per_atom": 79}, "notes_on_the_results": {"notes": ["Through its 8 S, Sr shares faces with 2 Te, edges with 4 Te, and corners with 4 Sr and 6 Te. Through its 4 S, Te1 shares edges with 2 Sr and 2 Te, and corners with 2 Sr and 2 Te (Te–S–Te 111°). Through its 6 S, Te2 shares faces with 1 Sr and 1 Te, edges with 1 Sr and 3 Te, and corners with 2 Sr and 3 Te (Te–S–Te 111 to 140°).", "The strongest bonds, judged by their lengths, form a three-dimensional network, which would be layers without the Te–S bonds of 2.95 Å or more.", "No moments survive from a start with parallel spins.", "The band gap is indirect, from a point near k = (0, 0.44, 0) to a point near k = (0.4, 0, 0). The least direct gap lies at a point near k = (0.4, 0, 0). Here k is in the reciprocal axes of the conventional cell."], "on_the_method": {"known_error": "On compounds with a large volume per atom in our tests, it missed measured formation enthalpies by 0.06 eV per atom and volumes by 1.7% on average. Its competing phases and elements may have used any of our builds. Put on one zero, their energies agreed within 0.13 meV per atom in nine of ten, but about one magnetic run in fifty ended in another state."}}, "run_times": {"relaxation_and_ground_state": ["The learned potential PET-MAD, first guess at the structure, which DFT may not use (20 atoms): 10 s on 4 vCPUs (Intel Xeon).", "r²SCAN+rVV10 single point, 2 runs (20 atoms, 24 k-points): 19 s and 29 s (spin-polarised) on 4 vCPUs (AMD EPYC).", "r²SCAN+rVV10 relaxation, 2 runs (20 atoms): 18 s (90 k-points, 2 steps) and 34 s (36 k-points, 12 steps) on 16 vCPUs (AMD EPYC).", "r²SCAN+rVV10 single point with band energies, 2 runs (20 atoms, 54 k-points): 15 s (bands at 21 k-points) and 35 s (bands at 61 k-points) on 16 vCPUs (AMD EPYC).", "r²SCAN+rVV10+SOC single point with band energies (20 atoms, 24 k-points, bands at 12 k-points): 32 s on 16 vCPUs (AMD EPYC).", "Together these used 40 vCPU-minutes."]}}